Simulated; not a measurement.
{"formula": "MgV5O10", "space_group": "P1", "property": "band gap", "method": {"name": "HSE06, without phonons or spin–orbit coupling", "program": "dft", "known_error": "In our tests on seven magnetic oxides of Ti or V, HSE06's gap was 0.9 to 2.2 eV wider than the measured one."}, "notes": ["The least direct gap is taken within one spin.", "HSE06's band edges were sought on its k-mesh, at points where the ground state's bands lie at or near their edges, and where its own levels pointed to a narrower gap. So a place that symmetry doesn't fix is usually taken from those bands, and is only rough.", "HSE06 can hold up moments and open a false gap in a compound that is really a metal, as many with one d electron or a mixed valence are.", "Coordinates of k are in the reciprocal axes of the conventional cell.", "The remaining notes are on the crystal's structure and ground state.", "r²SCAN+U can choose the wrong magnetic order, or give one to a crystal that really has none."], "caution": "The crystal's structure or ground state is in some doubt; see the notes after the results.", "structure": {"cell": {"a": 5.316, "b": 5.504, "c": 7.335, "alpha": 78.3, "beta": 69.64, "gamma": 61.1}, "sites": [["Mg", "1a", 0, 0, 0], ["V", "1a", 0.0191, 0.5008, 0.2272], ["V", "1a", 0.2386, 0.4867, 0.7953], ["V", "1a", 0.3322, 0.0236, 0.5904], ["V", "1a", 0.6086, 0.5489, 0.0036], ["V", "1a", 0.9193, -0.0117, 0.4194], ["O", "1a", 0.1071, 0.7933, 0.597], ["O", "1a", 0.1398, 0.2174, 0.4094], ["O", "1a", 0.2136, 0.738, 0.1987], ["O", "1a", 0.4001, 0.3196, 0.9875], ["O", "1a", 0.4027, 0.7655, 0.8078], ["O", "1a", 0.5335, 0.2205, 0.5964], ["O", "1a", 0.7129, 0.7998, 0.4122], ["O", "1a", 0.8109, 0.284, 0.2011], ["O", "1a", 0.8707, 0.7199, 0.0015], ["O", "1a", 1.002, 0.3113, 0.8047]], "relaxed_in": "r²SCAN+U (U = 1 eV on V)", "starting_structure": "a calculated one from the Materials Project"}, "values": {"band_gap_eV": 1.24, "gap_type": "indirect", "valence_top_at": "zone-boundary point k = (0, 0.5, 0)", "conduction_bottom_at": "zone-boundary point k = (0.5, 0.5, 0)", "least_direct_gap_eV": 1.47, "least_direct_gap_at": "near k = (0.34, −0.23, 0.02)", "sizes_of_the_largest_moments_within_atomic_spheres_μB": {"V": 1.5}}, "ground_state": {"method": "r²SCAN+U", "program": "dft", "energy_above_hull_meV_per_atom": 91, "band_gap_eV": 0.27, "magnetic_order": "ferromagnetic"}, "notes_on_the_results": {"notes": ["Both edges belong to the majority spin.", "The remaining notes are on the crystal's structure and ground state.", "Another structure of this formula, one from the Materials Project in space group P1 too but with its atoms arranged differently, lies 14 meV per atom below the crystal."]}, "run_times": {"this_property": ["HSE06 single point with band energies, 4 runs (16 atoms, 48 k-points, spin-polarised): from 1.9 min (bands at 5 k-points) to 2.3 min (bands at 15 k-points) on 16 vCPUs (AMD EPYC), summing to 8.3 min."]}}